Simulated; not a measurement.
{"formula": "Cu6TaNbS8", "space_group": "P-4m2", "property": "elastic stiffness", "method": {"name": "r²SCAN, from the stresses under strains of about 1% with the atoms relaxed, at 0 K", "program": "dft", "known_error": "In our tests of r²SCAN on semiconductors and insulators without moments, the bulk modulus was typically 6% from the measured one (167 crystals), and the shear modulus 4%, mostly too high (57)."}, "notes": ["The constants are the independent ones, in Voigt's notation, with x along a and y in the plane of a and b.", "The first three moduli are a polycrystal's, as Hill's means of Reuss's and Voigt's bounds, and they give the sound speeds and the Debye temperature. The hydrostatic bulk modulus is a single crystal's, in the limit of zero pressure. The minimum conductivity is Cahill's estimate of what vibrations alone would carry in the same solid fully disordered, at high temperature, and isn't the crystal's.", "An elastically stable crystal can still have unstable vibrations.", "The values leave out spin–orbit coupling.", "The remaining notes are on the crystal's structure and ground state.", "r²SCAN puts Cu's and Ag's filled d levels too high, so such a compound's gap is typically 0.6 to 1.1 eV too narrow, and can close."], "structure": {"cell": {"a": 7.763, "c": 5.489}, "sites": [["Cu", "1a", 0, 0, 0], ["Cu", "1b", 0.5, 0.5, 0], ["Cu", "4i", 0.2495, 0.2495, 0.5], ["Ta", "1c", 0.5, 0.5, 0.5], ["Nb", "1d", 0, 0, 0.5], ["S", "4j", 0.243, 0, 0.2569], ["S", "4k", 0.2574, 0.5, 0.2575]], "relaxed_in": "r²SCAN", "starting_structure": "a calculated one from the Materials Project"}, "values": {"bulk_modulus_GPa": 42.7, "shear_modulus_GPa": 27.2, "young_modulus_GPa": 67.3, "poisson_ratio": 0.24, "elastically_stable": true, "elastic_constants_GPa": {"C11": 76.9, "C12": 36.6, "C13": 14.7, "C33": 98.8, "C44": 20.2, "C66": 42.1}, "density_g_per_cm3": 4.58, "hydrostatic_bulk_modulus_GPa": 42.7, "bulk_modulus_bounds_GPa": [42.7, 42.7], "shear_modulus_bounds_GPa": [25.5, 28.9], "universal_anisotropy_index": 0.68, "bulk_over_shear_modulus": 1.57, "young_moduli_along_x_y_z_GPa": [58.9, 58.9, 95.0], "linear_compressibilities_along_x_y_z_per_TPa": [7.8, 7.8, 7.8], "longitudinal_sound_speed_km_per_s": 4.16, "transverse_sound_speed_km_per_s": 2.44, "mean_sound_speed_km_per_s": 2.7, "debye_temperature_K": 293, "minimum_lattice_thermal_conductivity_W_per_m_K": 0.67}, "ground_state": {"method": "r²SCAN", "program": "dft", "energy_above_hull_meV_per_atom": 0, "magnetic_order": "none"}, "run_times": {"this_property": ["r²SCAN relaxation in a fixed cell for the elastic constants, 4 runs (16 atoms, 54 k-points): from 15 s (3 steps) to 41 s (5 steps) on 16 vCPUs (AMD EPYC), summing to 1.9 min.", "r²SCAN relaxation in a fixed cell for the elastic constants (16 atoms, 54 k-points, 2 steps): 22 s on 4 vCPUs (AMD EPYC).", "Together these used 31 vCPU-minutes."]}}